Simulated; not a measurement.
{"formula": "CuCrO2", "space_group": "C2/m", "property": "Bader charges", "method": {"name": "r²SCAN+U (U = 1 eV on Cr), with Bader's analysis of the density", "program": "our DFT code", "known_error": "In our tests on over 100 crystals, our DFT code's and VASP's mean charges of an element differed by 0.01 e in the median, and by about 0.3 e at most, in perchlorates, where our DFT code's match a calculation with all the electrons."}, "notes": ["A Bader charge is not an oxidation state: in a salt it's usually smaller, and in an alloy it also counts how the atoms share the space.", "Our own script averages the atoms' charges, and gives any maximum of the density on a bond between two like atoms of a non-metal or metalloid to those atoms.", "The remaining notes are on the crystal's structure and ground state.", "In our tests on oxides, the gap in r²SCAN with a U missed measured ones by 0.5 eV on average, and was about as often too wide as too narrow.", "r²SCAN+U can choose the wrong magnetic order, or give one to a crystal that really has none."], "structure": {"cell": {"a": 5.118, "b": 2.989, "c": 5.939, "beta": 106.38}, "sites": [["Cu", "2a", 0, 0, 0], ["Cr", "2d", 0, 0.5, 0.5], ["O", "4i", 0.1065, 0, 0.3223]], "relaxed_in": "r²SCAN+U (U = 1 eV on Cr)", "starting_structure": "a calculated one from the Open Quantum Materials Database"}, "values": {"mean_charges_e": {"Cu": 0.6, "Cr": 1.85, "O": -1.22}, "mean_basin_volumes_Å3": {"Cu": 14.2, "Cr": 7.6, "O": 10.9}}, "ground_state": {"method": "r²SCAN+U", "program": "our DFT code", "energy_above_hull_meV_per_atom": 0, "magnetic_order": "antiferromagnetic"}, "notes_on_the_results": {"notes": ["The remaining notes are on the crystal's structure and ground state.", "The crystal's structure is within 0.1 Å of space group R-3m."]}, "run_times": {"this_property": ["Our DFT code, r²SCAN+U single point with Bader charges (8 atoms, 640 k-points, spin-polarised): 19 s on 16 vCPUs (AMD EPYC)."]}}